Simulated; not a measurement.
{"formula": "SrCaCu2As2", "space_group": "P-3m1", "property": "surface energy and band edges", "of": {"face": "(0 0 0 1)", "termination": "half a plane of Ca, with CuAs at 1.95 Å beneath it as cut"}, "method": {"name": "r²SCAN on a slab, with HSE06 for the band edges that are marked so", "program": "dft", "known_error": "In our tests on ten faces, ionisation energies were on average 0.4 eV off in HSE06 and 0.8 in r²SCAN, and up to 1.1 and 1.7 too low (MgO), and seven faces' affinities 0.3 and 0.4 eV off on average, and up to 0.9 and 1.2; the surface energy is untested."}, "notes": ["The band edges given are the crystal's own.", "The surface stress is rough: in our test on one face of a metal, it went from 0.8 to 1.9 N/m with the mesh and the thickness.", "The cut leaves half of one plane on each side, and a face that ends in a whole plane can have very different values.", "The cut breaks 19.6 Ca–As (3.12 Å) bonds per nm², besides 19.6 Ca–Cu (3.10 Å) contacts, for the two new faces together.", "The slab is bare and stoichiometric. A learned potential (PET-OMat) chose its cut and starting positions, from which r²SCAN relaxed it, with its middle held. A reconstruction may have been missed."], "caution": "Some of these results are doubtful; see the notes after them.", "values": {"surface_energy_J_per_m2": 1.09, "ionisation_energy_eV": 1.39, "electron_affinity_eV": 1.27, "ionisation_energy_hse06_eV": 1.32, "electron_affinity_hse06_eV": 0.82, "work_function_eV": 1.61, "gap_at_face_eV": 0.0, "tensile_surface_stress_averaged_over_directions_N_per_m": -0.2, "outer_atoms_move_out_from_slab_middle_A": {"Ca": -0.4}}, "structure": {"cell": {"a": 4.203, "c": 8.244}, "sites": [["Sr", "1a", 0, 0, 0], ["Ca", "1b", 0, 0, 0.5], ["Cu", "2d", "1/3", "2/3", 0.2657], ["As", "2d", "1/3", "2/3", 0.7387]], "relaxed_in": "r²SCAN", "starting_structure": "a calculated one from the Open Quantum Materials Database", "slab": {"atoms": 36, "thickness_A": 24.7, "surface_cell": {"a": 4.2, "b": 7.28, "gamma": 90.0}}}, "ground_state": {"method": "r²SCAN", "program": "dft", "energy_above_hull_meV_per_atom": 0, "magnetic_order": "none"}, "notes_on_the_results": {"notes": ["Those differ slightly, which adds to the error of any difference between the runs, and can by itself fail a check.", "The ionisation energy lies outside the usual range, so it may be wrong.", "The face has states of its own at the Fermi level. Moments or a larger reconstruction could open a gap and lower the energy.", "In the slab's middle the Fermi level lies 0.2 eV under the crystal's gap. In a thick crystal, charge would pass between the face and the inside and bend the bands, so the ionisation energy and the affinity may be too low by about as much.", "HSE06 was run on a mesh that is coarse for a slab with no gap, so its band edges are less sure.", "Another cut of this face gives 1.09 J/m².", "The remaining notes are on the crystal's structure and ground state.", "In r²SCAN, a gap as narrow as this crystal's is often half the real one, or less."]}, "run_times": {"this_property": ["The learned potential PET-OMat, first guess at the structure, which DFT may not use (6 atoms): 11 s on 4 vCPUs (AMD EPYC).", "The learned potential PET-OMat, screening and relaxations of candidate slabs, 3 runs (at most 128 atoms): from 26 s (1 face) to 2.9 min (13 faces) on 16 vCPUs (AMD EPYC), summing to 4.1 min.", "r²SCAN relaxation in a fixed cell, 10 runs (cell with vacuum): from 20 s (24 atoms, 45 k-points, 5 steps) to 3.0 min (84 atoms, 9 k-points, 4 steps) on 16 vCPUs, summing to 12 min.", "r²SCAN single point, 8 runs: from 24 s (42 atoms, 21 k-points, cell with vacuum) to 4.0 min (42 atoms, 78 k-points, cell with vacuum) on 16 vCPUs, summing to 12 min.", "r²SCAN single point, 5 runs: from 20 s (6 atoms, 308 k-points) to 99 s (6 atoms, 1,560 k-points) on 4 vCPUs (Intel Xeon), summing to 4.3 min.", "r²SCAN single point with band energies, 2 runs (cell with vacuum): 91 s (42 atoms, 21 k-points, bands at 21 k-points) and 6.8 min (84 atoms, 16 k-points, bands at 17 k-points) on 16 vCPUs (Intel Xeon).", "r²SCAN single point with band energies (6 atoms, 196 k-points, bands at 1 k-point): 7 s on 4 vCPUs (Intel Xeon).", "HSE06 single point with band energies (6 atoms, 196 k-points, bands at 1 k-point): 31 s on 16 vCPUs (Intel Xeon).", "HSE06 single point, 2 runs (cell with vacuum): 3.3 min (30 atoms, 8 k-points) and 4.2 min (60 atoms, 4 k-points) on 16 vCPUs (Intel Xeon).", "r²SCAN single point, 4 runs (104 k-points, cell with vacuum): from 2.0 min (24 atoms) to 4.2 min (36 atoms) on 16 vCPUs (Intel Xeon), summing to 12 min.", "r²SCAN single point, 2 runs (24 atoms, 15 k-points, cell with vacuum): 57 s each on 4 vCPUs (Intel Xeon).", "HSE06 single point, 2 runs (24 atoms, 15 k-points, cell with vacuum): 9.1 to 13 min each on 16 vCPUs (Intel Xeon).", "Together these used 21 vCPU-hours.", "These runs were for 5 cuts of its faces together."]}}